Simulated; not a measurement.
{"formula": "Lu2Ni3B6", "space_group": "Cmmm", "property": "relaxed structure and formation energy", "method": {"name": "r²SCAN", "program": "dft", "known_error": "On magnetic metals in our tests, it missed measured formation enthalpies by 0.08 eV per atom and volumes by 2% on average. Its competing phases and elements may have used one too. Put on one zero, their energies agreed within 0.13 meV per atom in nine of ten, but about one magnetic run in fifty ended in another state."}, "notes": ["A learned potential took the relaxation's first steps, and DFT finished it. No distortion of lower symmetry was looked for, except any that an order of spins or orbitals brings, so the crystal may be unstable against one.", "The hull is built from a list of measured and predicted phases of these elements, in the same method. Most of those were relaxed by a learned potential and then loosely by DFT, which in a few left the potential's cell as it was.", "In our tests the cohesive energies of 22 transition metals missed by 0.4 eV per atom on average, and a compound carries its elements' errors in proportion.", "The states at the Fermi level are averaged over about 0.1 eV.", "A label such as Ni1 counts that element's sites, in the structure's order.", "Our list of phases has no other structure of this formula, so none was compared."], "caution": "Some of these results are doubtful; see the notes after them.", "structure": {"cell": {"a": 7.598, "b": 8.557, "c": 3.401}, "sites": [["Lu", "4i", 0, 0.2239, 0], ["Ni", "2c", 0.5, 0, 0.5], ["Ni", "4g", 0.2737, 0, 0], ["B", "4h", 0.1125, 0, 0.5], ["B", "8q", 0.2331, 0.3497, 0.5]], "relaxed_in": "r²SCAN", "before_relaxation": {"source": "a measured one from the Crystallography Open Database", "space_group": "Cmmm", "cell": {"a": 7.63, "b": 8.625, "c": 3.439}, "sites": [["Lu", "4i", 0, 0.2232, 0], ["Ni", "2c", 0.5, 0, 0.5], ["Ni", "4g", 0.277, 0, 0], ["B", "4h", 0.124, 0, 0.5], ["B", "8q", 0.234, 0.343, 0.5]]}}, "values": {"formation_energy_eV_per_atom": -0.63, "energy_above_hull_meV_per_atom": 0, "cohesive_energy_eV_per_atom": 6.06, "band_gap_eV": 0.0, "states_at_fermi_level_per_eV_per_atom": 0.34, "unenhanced_sommerfeld_coefficient_mJ_per_K2_per_mol_of_atoms": 0.81, "density_g_per_cm3": 8.87, "volume_Å3_per_atom": 10.05, "magnetic_order": "ferromagnetic", "kind_of_order_is_decided_in_this_method": false, "net_moment_μB_per_formula_unit": 0.44, "dimensions_of_bonding": 3, "is_polar": false, "nearest_neighbours_Å": {"B–B": 1.71, "Ni–B": 2.1, "Lu–B": 2.68}, "neighbours": {"Lu": "12 B (4 at 2.68, 4 at 2.70 and 4 at 2.72 Å), 6 Ni (2 at 2.83, 2 at 2.91 and 2 at 2.92 Å) and 2 Lu at 3.40 Å", "Ni1": "4 B at 2.19 Å, 4 Ni at 2.42 Å and 4 Lu at 2.91 Å [2 more B at 2.94 Å]", "Ni2": "6 B (2 at 2.10 and 4 at 2.13 Å), 2 Ni at 2.42 Å and 4 Lu (2 at 2.83 and 2 at 2.92 Å)", "B1": "3 B (1 at 1.71 and 2 at 1.74 Å), 2 Ni at 2.10 Å and 4 Lu at 2.70 Å", "B2": "2 B at 1.73 and 1.74 Å (129° apart), 3 Ni (2 at 2.13 and 1 at 2.19 Å) and 4 Lu (2 at 2.68 and 2 at 2.72 Å)"}, "lowest_mixture_of_other_formulas": [{"formula": "Lu4NiB14", "space_group": "P4/mnc", "share_of_atoms": 0.489, "formation_energy_eV_per_atom": -0.666, "structure_is_by_analogy": true}, {"formula": "LuNi2B2", "space_group": "C2/c", "share_of_atoms": 0.292, "formation_energy_eV_per_atom": -0.595, "structure_is_by_analogy": true}, {"formula": "Lu3Ni19B10", "space_group": "C2/m", "share_of_atoms": 0.22, "formation_energy_eV_per_atom": -0.442, "structure_is_by_analogy": true}], "energy_above_that_mixture_meV_per_atom": -34}, "measured": ["Measured at an unlisted temperature: a = 7.630 Å, b = 8.625 Å and c = 3.439 Å (Doklady Akademii Nauk Ukrainskoi SSR, Serie B: Geol.Khim.Biol., Nauki, page 35, 1987; COD 1511621). The relaxed volume is 2.3% smaller. In the measured cell, the relaxed fractional coordinates put every atom within 0.09 Å of its measured place. One B atom's 2 nearest B in the measured crystal lie at a mean of 1.68 Å, and in the relaxed one the same atoms lie at a mean of 1.73 Å. Either the calculation or the measurement may be at fault, since published coordinates are often much less sure than the cell.", "Measured: volume 10.29 Å³/atom (diffraction)."], "notes_on_the_results": {"notes": ["The formation energy is relative to hcp Lu (ferromagnetic in r²SCAN, unlike the real metal; the moments lower it by about 25 meV per atom), ferromagnetic fcc Ni and α-rhombohedral B.", "The relaxed crystal is itself among the listed phases, one from the Materials Project, and the Materials Project or the COD lists a sample in its space group.", "The magnetic order is undecided, since the lowest states are too close to rank with confidence. DFT often gives a metal weak moments that the real one lacks, so this one's may not be real."]}, "run_times": {"relaxation_and_ground_state": ["r²SCAN single point, 4 runs (11 atoms): from 7 s (80 k-points, spin-polarised) to 27 s (432 k-points, spin-polarised, light settings) on 4 vCPUs (AMD EPYC), summing to 67 s.", "r²SCAN single point, 11 runs (spin-polarised): from 9 s (11 atoms, 448 k-points, light settings) to 2.4 min (44 atoms, 128 k-points, light settings) on 16 vCPUs (AMD EPYC), summing to 6.0 min.", "r²SCAN relaxation, 4 runs (spin-polarised): from 19 s (11 atoms, 350 k-points, 6 steps) to 61 s (22 atoms, 480 k-points, 4 steps) on 16 vCPUs (AMD EPYC), summing to 2.2 min.", "r²SCAN single point with band energies (11 atoms, 960 k-points, bands at 347 k-points, spin-polarised): 25 s on 16 vCPUs (AMD EPYC).", "Together these used 2.4 vCPU-hours."]}}